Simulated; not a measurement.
{"material": "amorphous SiO₂/largely crystalline HfO₂ with an oxide layer of 75% Zr and 25% Hg", "family": "dipole layers between amorphous silica and largely crystalline hafnia", "design": {"dopant": "Zr", "codopant": "Hg", "share": 25}, "added_cations_1e14_per_cm2": {"Hg": 1.81, "Zr": 5.44}, "method": "Learned potentials made this structure. NEP89 quenched the two films, and PET-MAD relaxed them, and then, with every mass set to 25 u, melted the middle of the stack at 5000 K, held it at 3200 K for 4.5 ps, cooled it to 1400 K in 9 ps and then to 100 K, and relaxed it. r²SCAN at 500 eV (PAW, Γ point, dipole correction) then relaxed it for up to 12 steps, towards 0.12 eV/Å. Atoms tagged 0 stayed where the potentials put them, and those tagged 2 moved as one body. The undoped stacks' and crystalline oxides' values were calculated beforehand in the DFT code, with the same PAW files. A threshold shift is the vacuum step of a blank, which is the same stack with a layer of HfO₂, less this stack's.", "check_against_measurements": "This method missed its check: for six elements, differences between mean shifts were 0.32 V off, where 0.25 was allowed and predicting no change gives 0.44. That supports a large change's direction, and not its size. The other quantities are unchecked. No measured shift was compared for Hg. No measured shift was compared for Zr.", "limits": "There is no silicon channel, gate metal or fixed charge, and the layer was put at the interface by hand. The potentials have no explicit long-range electrostatics. PET-MAD's energies favour large dipoles more than r²SCAN's do, so it probably exaggerates differences between layers. The slab's free faces can set its gap. The melt's height is fixed by an assumed volume for each oxide, which the added thickness mostly repeats.", "note": "This is one small glass. Its step scatters from glass to glass by 0.6 to 1.2 V, depending on the layer, so only the mean of many is a prediction. A state's shares are as the DFT code divides it among the atoms, and another division would give other shares.", "zero_of_the_shifts": "The blank only adds HfO₂ to HfO₂, which should shift nothing, yet its vacuum step lies 0.26 ± 0.05 V from that of the stack with no layer, for an unknown cause. So the zero of these shifts is unsure by about that much, and those from the blank were mostly more negative than the measured ones.", "threshold_shift_of_all_cells_V": {"mean": -0.465, "standard_error": 0.078, "cells": 104, "mean_from_the_stack_with_no_layer": -0.166}, "r2SCAN": {"vacuum_step_hafnia_less_silica_eV": -1.227, "slab_gap_eV": 1.355, "highest_filled_state_shares": {"O": 0.95, "Si": 0.0, "Hf": 0.04, "Zr": 0.01, "Hg": 0.01}, "lowest_empty_state_shares": {"O": 0.97, "Si": 0.0, "Hf": 0.02, "Zr": 0.0, "Hg": 0.0}, "threshold_shift_V": -0.361, "largest_force_left_eV_per_angstrom": 1.265, "dopants": {"Hg": {"effective_coordination_number": 1.04, "oxygen_bond_angstrom": 2.116, "share_of_its_oxygens_on_Si": 0.0, "share_of_its_oxygens_on_Hf": 1.0}, "Zr": {"effective_coordination_number": 5.68, "oxygen_bond_angstrom": 2.105, "share_of_its_oxygens_on_Si": 0.24, "share_of_its_oxygens_on_Hf": 0.72}}, "Si_O_Si_bridges": 45, "oxygens_on_one_Si": 6, "O_O_bonds": 0}, "structure_from_the_learned_potentials": {"cell_angstrom": [10.5, 10.5, 29.0], "elements": "O Si O O Si O O O O O O O Si Si O O Si Si O O Si O O O O O O Si Si O Si Si O Si Si Si O Si O O O Si Si O O O O O Si Si O O Si Si O O O O O O Si O O O O Si O O O O Si O O O O Hf O O Hf O O O O O O O Hf O O O O O O Hf O O O O Hf O O O Hf Hf O O Hf Hf O O O O O O O O Hf O Hf O Hf Hf O Hf O Hf O Hf O Hf Hf O Hf O O Hf O Hf Hf O O Hf O Hf O O Zr O Zr Hg O O O Hg O Zr Zr O Zr O O O O O Zr O", "tags": "1110101000100111000001001001111110110001010111110001001000010100101100101222221122111122212121221122121111222111111212221222212121112121222112111111111111111111111111", "positions_angstrom": [[10.368, 6.281, 10.699], [1.483, 6.463, 10.584], [10.22, 1.644, 10.815], [10.174, 3.996, 5.177], [6.02, 1.645, 11.697], [6.128, 1.006, 5.654], [5.65, 1.617, 10.106], [4.032, 7.667, 8.278], [0.287, 7.834, 7.492], [8.171, 8.088, 7.842], [5.546, 0.206, 12.268], [9.475, 1.37, 5.568], [5.433, 10.312, 6.549], [2.902, 4.069, 9.38], [9.978, 8.809, 9.856], [8.818, 10.172, 11.633], [9.619, 8.668, 8.242], [2.504, 10.096, 6.81], [2.319, 4.42, 5.555], [2.261, 8.677, 6.008], [0.765, 8.012, 5.948], [6.833, 6.894, 9.878], [1.303, 0.606, 6.438], [10.314, 9.224, 5.337], [8.044, 6.287, 12.086], [5.412, 8.695, 6.231], [7.575, 3.194, 5.478], [9.639, 6.37, 12.181], [4.943, 9.25, 11.876], [4.026, 4.039, 10.515], [6.616, 6.705, 11.472], [8.703, 1.115, 10.904], [10.06, 3.955, 9.735], [4.936, 7.294, 6.974], [4.58, 4.271, 12.035], [0.588, 2.994, 10.534], [6.409, 2.52, 7.781], [6.594, 1.3, 8.842], [6.242, 6.45, 7.421], [1.885, 2.8, 9.534], [8.523, 5.543, 8.4], [10.121, 9.238, 11.461], [10.264, 0.127, 6.222], [8.081, 1.05, 9.405], [10.189, 5.471, 13.364], [3.755, 8.821, 12.865], [5.579, 5.552, 11.892], [6.126, 8.152, 11.987], [9.132, 2.937, 5.885], [0.816, 5.0, 5.809], [6.099, 10.469, 8.032], [2.065, 7.929, 10.134], [6.217, 2.586, 6.156], [9.75, 4.507, 8.274], [10.08, 7.942, 12.494], [9.269, 3.171, 7.489], [0.504, 5.069, 7.407], [4.152, 6.164, 6.097], [0.719, 6.55, 5.244], [4.315, 9.276, 10.358], [3.755, 4.588, 6.328], [2.054, 5.421, 9.549], [2.544, 9.824, 8.402], [3.454, 4.271, 7.892], [1.701, 9.335, 14.794], [7.463, 6.754, 8.414], [5.367, 2.902, 12.414], [7.632, 1.898, 11.822], [3.888, 0.28, 6.408], [4.923, 3.544, 5.829], [3.256, 8.67, 9.302], [9.679, 10.195, 7.684], [6.273, 6.046, 18.016], [2.726, 2.551, 21.803], [0.0, 2.543, 21.998], [4.13, 7.792, 22.293], [2.758, 0.794, 23.754], [8.01, 0.795, 23.755], [10.463, 7.798, 18.549], [1.444, 4.303, 19.908], [10.494, 6.039, 22.002], [8.004, 4.294, 23.769], [6.588, 4.279, 19.841], [3.902, 2.446, 18.195], [3.746, 7.872, 16.489], [2.015, 6.329, 12.088], [9.377, 4.29, 22.294], [2.754, 4.291, 23.764], [0.319, 0.788, 23.813], [9.174, 7.934, 20.154], [2.717, 6.037, 21.806], [1.402, 9.38, 18.038], [7.967, 6.037, 21.808], [2.349, 5.994, 19.744], [7.977, 2.553, 21.808], [0.001, 9.538, 21.994], [3.922, 7.893, 20.109], [1.336, 6.437, 17.81], [1.468, 2.542, 23.386], [8.007, 7.79, 23.759], [9.07, 6.429, 18.098], [5.565, 7.797, 23.823], [2.778, 9.673, 16.52], [7.771, 9.564, 19.612], [9.064, 2.195, 17.935], [9.027, 4.26, 20.152], [4.13, 4.294, 22.293], [6.719, 2.545, 23.39], [5.246, 9.542, 22.002], [7.743, 8.078, 15.284], [6.638, 0.776, 19.498], [3.811, 6.048, 18.328], [3.949, 4.236, 20.139], [6.436, 2.771, 17.891], [9.239, 9.59, 17.914], [0.315, 7.791, 23.818], [2.748, 5.996, 16.429], [5.57, 0.794, 23.816], [9.382, 7.788, 22.29], [5.563, 4.294, 23.822], [2.654, 9.628, 19.773], [4.136, 0.796, 22.29], [2.755, 7.79, 23.761], [6.714, 6.043, 23.394], [5.251, 2.546, 22.001], [7.825, 2.596, 19.591], [5.243, 6.045, 22.007], [0.086, 0.896, 18.241], [2.724, 9.541, 21.805], [5.158, 7.77, 18.417], [7.968, 9.763, 16.159], [1.337, 2.572, 17.96], [1.467, 9.538, 23.386], [6.597, 9.267, 17.822], [7.976, 9.541, 21.806], [2.518, 2.577, 19.716], [0.313, 4.289, 23.82], [9.387, 0.79, 22.288], [6.717, 9.542, 23.388], [1.328, 0.799, 19.801], [4.05, 9.736, 18.237], [1.463, 6.038, 23.39], [6.582, 0.645, 16.08], [5.094, 4.281, 18.401], [1.102, 0.726, 16.366], [1.577, 2.31, 14.335], [1.989, 8.088, 13.204], [3.925, 4.301, 16.501], [5.478, 0.917, 17.686], [8.674, 3.766, 16.52], [6.622, 7.822, 19.883], [3.769, 0.867, 16.164], [9.153, 0.754, 20.083], [8.135, 6.105, 15.65], [3.52, 4.456, 13.199], [1.56, 4.574, 13.638], [7.79, 5.991, 19.597], [1.318, 7.765, 20.05], [2.519, 2.648, 16.332], [0.899, 9.906, 12.256], [9.313, 0.243, 14.96], [2.133, 6.628, 14.572], [1.54, 4.412, 15.703], [1.067, 3.598, 11.907], [0.625, 0.546, 14.358], [3.782, 0.797, 20.277]]}, "structure_after_r2SCAN": {"cell_angstrom": [10.5, 10.5, 29.0], "elements": "O Si O O Si O O O O O O O Si Si O O Si Si O O Si O O O O O O Si Si O Si Si O Si Si Si O Si O O O Si Si O O O O O Si Si O O Si Si O O O O O O Si O O O O Si O O O O Si O O O O Hf O O Hf O O O O O O O Hf O O O O O O Hf O O O O Hf O O O Hf Hf O O Hf Hf O O O O O O O O Hf O Hf O Hf Hf O Hf O Hf O Hf O Hf Hf O Hf O O Hf O Hf Hf O O Hf O Hf O O Zr O Zr Hg O O O Hg O Zr Zr O Zr O O O O O Zr O", "tags": "1110101000100111000001001001111110110001010111110001001000010100101100101222221122111122212121221122121111222111111212221222212121112121222112111111111111111111111111", "positions_angstrom": [[10.376, 6.34, 10.675], [1.493, 6.512, 10.564], [10.199, 1.739, 10.911], [10.174, 3.996, 5.177], [5.994, 1.666, 11.686], [6.128, 1.006, 5.654], [5.637, 1.622, 10.099], [4.032, 7.667, 8.278], [0.287, 7.834, 7.492], [8.171, 8.088, 7.842], [5.602, 0.198, 12.247], [9.475, 1.37, 5.568], [5.433, 10.312, 6.549], [2.898, 4.09, 9.374], [9.964, 8.848, 9.853], [8.777, 10.242, 11.623], [9.619, 8.668, 8.242], [2.504, 10.096, 6.81], [2.319, 4.42, 5.555], [2.261, 8.677, 6.008], [0.765, 8.012, 5.948], [6.832, 6.915, 9.875], [1.303, 0.606, 6.438], [10.314, 9.224, 5.337], [8.072, 6.406, 12.095], [5.412, 8.695, 6.231], [7.575, 3.194, 5.478], [9.661, 6.465, 12.148], [4.957, 9.271, 11.84], [4.028, 4.068, 10.506], [6.626, 6.71, 11.459], [8.676, 1.206, 10.924], [10.047, 3.99, 9.748], [4.936, 7.294, 6.974], [4.593, 4.286, 12.014], [0.591, 3.051, 10.534], [6.409, 2.52, 7.781], [6.594, 1.3, 8.842], [6.242, 6.45, 7.421], [1.876, 2.82, 9.54], [8.523, 5.543, 8.4], [10.09, 9.34, 11.415], [10.264, 0.127, 6.222], [8.088, 1.104, 9.42], [10.202, 5.567, 13.341], [3.732, 8.923, 12.814], [5.686, 5.48, 11.861], [6.066, 8.113, 12.008], [9.132, 2.937, 5.885], [0.816, 5.0, 5.809], [6.099, 10.469, 8.032], [2.078, 7.983, 10.145], [6.217, 2.586, 6.156], [9.75, 4.507, 8.274], [10.117, 8.041, 12.451], [9.269, 3.171, 7.489], [0.504, 5.069, 7.407], [4.152, 6.164, 6.097], [0.719, 6.55, 5.244], [4.361, 9.298, 10.32], [3.755, 4.588, 6.328], [2.066, 5.458, 9.557], [2.544, 9.824, 8.402], [3.454, 4.271, 7.892], [1.731, 9.609, 14.674], [7.463, 6.754, 8.414], [5.253, 2.861, 12.436], [7.592, 1.985, 11.829], [3.888, 0.28, 6.408], [4.923, 3.544, 5.829], [3.278, 8.69, 9.287], [9.679, 10.195, 7.684], [6.332, 6.337, 17.999], [2.826, 2.892, 21.669], [0.1, 2.884, 21.864], [4.23, 8.133, 22.159], [2.858, 1.135, 23.62], [8.11, 1.136, 23.62], [10.504, 8.178, 18.368], [1.855, 4.674, 19.782], [10.594, 6.38, 21.868], [8.104, 4.634, 23.634], [6.929, 4.572, 20.011], [3.911, 2.73, 17.927], [3.84, 8.151, 16.353], [2.006, 6.434, 12.087], [9.477, 4.631, 22.159], [2.854, 4.632, 23.629], [0.419, 1.129, 23.678], [9.192, 8.253, 19.985], [2.818, 6.378, 21.672], [1.458, 9.715, 17.887], [8.067, 6.378, 21.674], [2.439, 6.525, 19.62], [8.077, 2.894, 21.673], [0.101, 9.878, 21.86], [3.936, 8.203, 19.95], [1.382, 6.817, 17.694], [1.568, 2.883, 23.251], [8.107, 8.131, 23.624], [9.094, 6.838, 17.922], [5.666, 8.138, 23.689], [2.833, 9.926, 16.357], [7.824, 9.878, 19.488], [9.084, 2.402, 17.765], [8.761, 4.621, 19.857], [4.23, 4.635, 22.158], [6.819, 2.886, 23.256], [5.347, 9.883, 21.867], [7.913, 8.34, 15.178], [6.623, 1.019, 19.343], [3.857, 6.376, 18.196], [4.371, 4.459, 19.954], [6.472, 3.081, 17.874], [9.291, 9.919, 17.758], [0.416, 8.132, 23.684], [2.777, 6.272, 16.32], [5.67, 1.135, 23.681], [9.482, 8.129, 22.156], [5.663, 4.634, 23.688], [2.708, 9.994, 19.654], [4.236, 1.136, 22.155], [2.855, 8.131, 23.626], [6.814, 6.384, 23.259], [5.351, 2.887, 21.866], [7.846, 2.655, 19.421], [5.343, 6.386, 21.873], [0.179, 1.197, 18.076], [2.824, 9.882, 21.671], [5.176, 8.118, 18.264], [8.018, 10.05, 16.013], [1.361, 2.877, 17.876], [1.567, 9.879, 23.251], [6.647, 9.554, 17.653], [8.076, 9.882, 21.672], [2.656, 2.818, 19.566], [0.413, 4.63, 23.685], [9.487, 1.131, 22.154], [6.817, 9.883, 23.253], [1.386, 1.115, 19.674], [4.102, 10.033, 18.089], [1.563, 6.378, 23.255], [6.639, 0.975, 15.933], [5.132, 4.611, 18.046], [1.198, 1.056, 16.223], [1.604, 2.555, 14.208], [1.931, 8.252, 13.116], [4.105, 4.683, 16.335], [5.486, 1.181, 17.484], [8.758, 4.001, 16.329], [6.61, 8.212, 19.773], [3.834, 1.086, 15.98], [9.172, 1.064, 19.936], [8.25, 6.346, 15.436], [3.561, 4.612, 13.186], [1.598, 4.716, 13.554], [7.847, 6.543, 19.434], [1.315, 8.18, 19.932], [2.512, 2.834, 16.214], [0.865, 10.054, 12.186], [9.386, 0.523, 14.849], [2.084, 6.886, 14.542], [1.639, 4.624, 15.665], [1.117, 3.736, 11.854], [0.659, 0.793, 14.169], [3.874, 1.131, 20.103]]}, "run_times": ["melt and quench of 2 cells with the learned potential PET-MAD, 64 runs (166 atoms): 2,075 to 6,027 s each on 4 vCPUs (AMD EPYC, Intel Xeon).", "r²SCAN relaxation, 120 runs (166 atoms): 161 to 1,134 s each on 16 vCPUs (AMD EPYC, Intel Xeon).", "HSE06 single point, 3 runs (166 atoms): 475 to 554 s each on 16 vCPUs (AMD EPYC)."]}